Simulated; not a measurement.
{"material": "amorphous SiO₂/largely crystalline HfO₂ with an oxide layer of 75% Lu and 25% Ti", "family": "dipole layers between amorphous silica and largely crystalline hafnia", "design": {"dopant": "Lu", "codopant": "Ti", "share": 25}, "added_cations_1e14_per_cm2": {"Lu": 5.44, "Ti": 1.81}, "method": "Learned potentials made this structure. NEP89 quenched the two films, and PET-MAD relaxed them, and then, with every mass set to 25 u, melted the middle of the stack at 5000 K, held it at 3200 K for 4.5 ps, cooled it to 1400 K in 9 ps and then to 100 K, and relaxed it. r²SCAN at 500 eV (PAW, Γ point, dipole correction) then relaxed it for up to 12 steps, towards 0.12 eV/Å. Atoms tagged 0 stayed where the potentials put them, and those tagged 2 moved as one body. The undoped stacks' and crystalline oxides' values were calculated beforehand in the DFT code, with the same PAW files. A threshold shift is the vacuum step of a blank, which is the same stack with a layer of HfO₂, less this stack's.", "check_against_measurements": "This method missed its check: for six elements, differences between mean shifts were 0.32 V off, where 0.25 was allowed and predicting no change gives 0.44. That supports a large change's direction, and not its size. The other quantities are unchecked. No measured shift was compared for Lu. Measured with Ti alone, in other stacks: about +0.25 V for 1 nm of its oxide (Maeng et al., Applied Physics Letters 96, 082905, 2010).", "limits": "There is no silicon channel, gate metal or fixed charge, and the layer was put at the interface by hand. The potentials have no explicit long-range electrostatics. PET-MAD's energies favour large dipoles more than r²SCAN's do, so it probably exaggerates differences between layers. The slab's free faces can set its gap. The melt's height is fixed by an assumed volume for each oxide, which the added thickness mostly repeats.", "note": "This is one small glass. Its step scatters from glass to glass by 0.6 to 1.2 V, depending on the layer, so only the mean of many is a prediction. A state's shares are as the DFT code divides it among the atoms, and another division would give other shares.", "zero_of_the_shifts": "The blank only adds HfO₂ to HfO₂, which should shift nothing, yet its vacuum step lies 0.26 ± 0.05 V from that of the stack with no layer, for an unknown cause. So the zero of these shifts is unsure by about that much, and those from the blank were mostly more negative than the measured ones. This layer's mean shift is negative from the blank and positive from the stack with no layer, so the calculation doesn't show which way it moves a threshold.", "threshold_shift_of_all_cells_V": {"mean": -0.221, "standard_error": 0.071, "cells": 128, "mean_from_the_stack_with_no_layer": 0.044}, "r2SCAN": {"vacuum_step_hafnia_less_silica_eV": -2.303, "slab_gap_eV": 3.588, "highest_filled_state_shares": {"Si": 0.02, "O": 0.92, "Hf": 0.0, "Lu": 0.06, "Ti": 0.0}, "lowest_empty_state_shares": {"Si": 0.0, "O": 0.38, "Hf": 0.51, "Lu": 0.0, "Ti": 0.11}, "threshold_shift_V": 0.76, "largest_force_left_eV_per_angstrom": 0.044, "dopants": {"Lu": {"effective_coordination_number": 5.14, "oxygen_bond_angstrom": 2.19, "share_of_its_oxygens_on_Si": 0.38, "share_of_its_oxygens_on_Hf": 0.58}, "Ti": {"effective_coordination_number": 4.32, "oxygen_bond_angstrom": 1.857, "share_of_its_oxygens_on_Si": 0.2, "share_of_its_oxygens_on_Hf": 0.6}}, "Si_O_Si_bridges": 42, "oxygens_on_one_Si": 11, "O_O_bonds": 0}, "structure_from_the_learned_potentials": {"cell_angstrom": [10.5, 10.5, 29.0], "elements": "Si O Si Si Si O O O O Si O O Si O O O O O Si O O Si O O Si Si O Si O Si O O O O Si O O Si O Si O O O Si Si O Si Si Si O Si O O O Si O O O O O O O O Si O O O O O Si O O Hf O Hf O O O O O O Hf O O O Hf Hf O Hf O O Hf Hf Hf O O Hf O Hf O O Hf Hf Hf O Hf O O O Hf O O Hf Hf Hf O O O O O O Hf O O Hf O O O O O O O O O O Hf O O Hf Hf O O O O O O O O Lu Lu O Lu O O O Ti O O Ti O O Lu Lu Lu O", "tags": "000010011100010000011100110110011101101110000110110000111001101111001000221212122212212122222111211121122122221122122121122111222221111112111111111111111111111111111", "positions_angstrom": [[8.664, 9.329, 6.272], [10.185, 8.838, 6.211], [7.684, 6.596, 6.125], [7.259, 2.282, 8.551], [8.994, 8.621, 14.011], [2.057, 10.131, 6.193], [5.978, 1.662, 7.758], [0.671, 5.711, 12.705], [4.169, 7.242, 12.382], [2.762, 2.371, 9.138], [9.453, 3.037, 5.279], [3.985, 9.291, 7.669], [4.941, 5.082, 6.299], [7.997, 1.428, 12.655], [10.035, 4.465, 7.528], [1.264, 8.725, 8.257], [8.048, 9.364, 7.792], [1.68, 3.224, 8.325], [7.469, 8.053, 8.592], [0.89, 0.829, 12.561], [3.259, 7.693, 9.546], [1.949, 0.568, 11.421], [6.226, 5.941, 5.782], [8.746, 0.332, 5.662], [5.207, 4.416, 9.297], [5.326, 6.212, 12.025], [8.416, 2.32, 7.436], [7.29, 1.388, 11.296], [4.087, 3.254, 9.416], [5.539, 1.998, 6.212], [4.389, 0.881, 5.941], [9.111, 6.245, 11.26], [0.867, 7.362, 10.587], [7.902, 1.483, 9.835], [3.386, 0.126, 6.983], [2.631, 6.992, 14.916], [0.516, 4.899, 10.0], [2.026, 5.938, 6.146], [8.698, 7.081, 14.426], [4.898, 10.316, 11.655], [6.689, 3.678, 9.187], [6.88, 1.986, 5.289], [7.811, 8.13, 5.524], [4.512, 8.522, 8.97], [0.859, 4.606, 8.442], [6.346, 3.135, 14.529], [5.583, 4.499, 14.745], [1.22, 8.806, 6.636], [0.227, 6.0, 11.196], [5.167, 5.342, 10.621], [9.922, 4.499, 5.899], [8.8, 5.603, 5.503], [1.813, 5.718, 7.747], [5.887, 7.891, 8.451], [8.156, 7.521, 11.455], [6.146, 5.435, 16.019], [6.7, 7.057, 11.869], [4.932, 5.23, 7.902], [3.539, 5.602, 5.68], [1.692, 9.778, 10.489], [2.127, 1.902, 10.526], [0.9, 5.006, 5.382], [4.97, 9.472, 10.263], [1.767, 8.361, 9.737], [8.043, 8.282, 10.04], [5.608, 5.273, 13.314], [4.967, 3.49, 5.988], [1.839, 7.519, 5.893], [4.946, 1.203, 15.869], [8.409, 1.913, 5.865], [7.998, 6.759, 7.74], [3.024, 1.074, 8.226], [6.211, 5.154, 22.196], [7.322, 3.404, 21.905], [2.9, 10.437, 19.81], [10.044, 10.401, 21.708], [1.118, 6.962, 18.165], [7.653, 1.654, 23.719], [4.011, 4.389, 15.203], [4.844, 1.651, 23.671], [10.043, 3.396, 21.703], [3.546, 10.401, 23.294], [1.391, 8.656, 20.139], [2.074, 10.4, 21.902], [7.324, 10.406, 21.906], [0.181, 8.769, 18.419], [0.959, 1.651, 22.184], [9.159, 8.472, 19.756], [0.961, 8.651, 22.187], [2.402, 8.652, 23.717], [2.401, 1.654, 23.71], [8.798, 3.401, 23.292], [0.96, 5.15, 22.186], [8.172, 3.565, 19.589], [6.665, 5.159, 20.105], [4.411, 0.105, 18.284], [6.211, 8.655, 22.194], [6.697, 6.992, 18.183], [7.891, 6.92, 19.858], [4.778, 8.811, 16.286], [4.795, 10.404, 21.711], [2.629, 6.81, 19.58], [0.302, 4.922, 18.004], [8.798, 10.403, 23.294], [7.655, 5.152, 23.721], [0.656, 1.592, 17.882], [10.096, 1.652, 23.664], [4.845, 5.152, 23.67], [2.073, 6.901, 21.903], [6.208, 1.654, 22.195], [1.358, 5.136, 20.03], [9.204, 8.453, 17.027], [3.547, 6.9, 23.295], [3.544, 3.401, 23.294], [8.037, 10.25, 19.811], [10.041, 6.9, 21.704], [4.844, 8.651, 23.667], [6.612, 8.694, 20.142], [2.402, 5.151, 23.716], [7.272, 1.669, 19.927], [1.76, 10.132, 18.006], [8.8, 6.901, 23.295], [7.654, 8.657, 23.721], [9.724, 3.072, 18.409], [2.976, 3.407, 19.714], [3.938, 5.232, 19.838], [4.793, 6.901, 21.711], [10.096, 5.149, 23.66], [4.793, 3.401, 21.712], [2.074, 3.403, 21.899], [10.096, 8.646, 23.663], [5.557, 9.857, 13.067], [10.092, 0.734, 16.201], [3.85, 8.473, 19.491], [7.02, 10.042, 18.063], [5.366, 8.71, 18.169], [9.113, 5.475, 19.24], [7.323, 6.905, 21.911], [3.414, 0.17, 16.407], [5.426, 5.068, 18.322], [1.266, 1.413, 19.929], [0.078, 8.763, 14.352], [3.869, 6.397, 17.67], [9.576, 0.188, 18.548], [8.693, 8.712, 12.423], [7.545, 1.313, 16.341], [3.412, 0.238, 12.073], [4.445, 3.346, 18.193], [5.936, 1.746, 17.726], [0.447, 6.419, 14.659], [1.465, 5.077, 16.211], [6.597, 1.099, 14.415], [8.093, 9.729, 14.838], [3.751, 1.665, 20.184], [1.94, 1.488, 16.222], [8.573, 10.362, 16.625], [5.715, 1.221, 11.25], [6.997, 3.694, 18.055], [3.104, 5.698, 16.049], [1.709, 3.364, 18.15], [9.605, 5.478, 16.472], [7.954, 6.616, 16.319], [0.892, 0.282, 14.521], [4.14, 8.401, 14.135], [2.746, 9.841, 14.733]]}, "structure_after_r2SCAN": {"cell_angstrom": [10.5, 10.5, 29.0], "elements": "Si O Si Si Si O O O O Si O O Si O O O O O Si O O Si O O Si Si O Si O Si O O O O Si O O Si O Si O O O Si Si O Si Si Si O Si O O O Si O O O O O O O O Si O O O O O Si O O Hf O Hf O O O O O O Hf O O O Hf Hf O Hf O O Hf Hf Hf O O Hf O Hf O O Hf Hf Hf O Hf O O O Hf O O Hf Hf Hf O O O O O O Hf O O Hf O O O O O O O O O O Hf O O Hf Hf O O O O O O O O Lu Lu O Lu O O O Ti O O Ti O O Lu Lu Lu O", "tags": "000010011100010000011100110110011101101110000110110000111001101111001000221212122212212122222111211121122122221122122121122111222221111112111111111111111111111111111", "positions_angstrom": [[8.664, 9.329, 6.272], [10.185, 8.838, 6.211], [7.684, 6.596, 6.125], [7.259, 2.282, 8.551], [9.114, 8.174, 13.963], [2.057, 10.131, 6.193], [5.978, 1.662, 7.758], [0.709, 5.575, 12.625], [4.168, 6.855, 12.333], [2.743, 2.357, 9.137], [9.453, 3.037, 5.279], [3.985, 9.291, 7.669], [4.941, 5.082, 6.299], [8.202, 0.926, 12.612], [10.035, 4.465, 7.528], [1.264, 8.725, 8.257], [8.048, 9.364, 7.792], [1.68, 3.224, 8.325], [7.469, 8.053, 8.592], [0.935, 0.665, 12.568], [3.275, 7.637, 9.506], [2.012, 0.531, 11.417], [6.226, 5.941, 5.782], [8.746, 0.332, 5.662], [5.219, 4.345, 9.238], [5.422, 5.948, 12.003], [8.416, 2.32, 7.436], [7.437, 1.157, 11.305], [4.105, 3.19, 9.391], [5.539, 1.998, 6.212], [4.389, 0.881, 5.941], [9.12, 6.099, 11.132], [0.862, 7.329, 10.565], [7.917, 1.487, 9.836], [3.386, 0.126, 6.983], [2.73, 6.511, 14.902], [0.568, 4.836, 9.997], [2.026, 5.938, 6.146], [8.818, 6.618, 14.31], [4.909, 10.224, 11.692], [6.723, 3.69, 9.118], [6.88, 1.986, 5.289], [7.811, 8.13, 5.524], [4.512, 8.522, 8.97], [0.859, 4.606, 8.442], [6.41, 2.646, 14.238], [5.67, 4.002, 14.57], [1.22, 8.806, 6.636], [0.247, 5.939, 11.143], [5.254, 5.188, 10.592], [9.922, 4.499, 5.899], [8.8, 5.603, 5.503], [1.813, 5.718, 7.747], [5.887, 7.891, 8.451], [8.168, 7.356, 11.401], [6.224, 4.78, 15.95], [6.731, 6.903, 11.902], [4.932, 5.23, 7.902], [3.539, 5.602, 5.68], [1.835, 9.713, 10.505], [2.096, 1.872, 10.52], [0.9, 5.006, 5.382], [4.939, 9.434, 10.28], [1.794, 8.314, 9.719], [8.003, 8.238, 10.064], [5.79, 5.016, 13.295], [4.967, 3.49, 5.988], [1.839, 7.519, 5.893], [5.097, 0.63, 15.815], [8.409, 1.913, 5.865], [7.998, 6.759, 7.74], [3.024, 1.074, 8.226], [6.368, 4.467, 22.06], [7.48, 2.717, 21.769], [3.034, 9.754, 19.686], [10.201, 9.715, 21.572], [1.233, 6.308, 18.028], [7.81, 0.968, 23.583], [4.08, 3.865, 14.927], [5.001, 0.965, 23.535], [10.2, 2.71, 21.568], [3.704, 9.714, 23.158], [1.532, 7.988, 20.004], [2.231, 9.714, 21.766], [7.481, 9.719, 21.77], [0.313, 8.119, 18.278], [1.116, 0.964, 22.049], [9.299, 7.792, 19.617], [1.118, 7.964, 22.051], [2.559, 7.965, 23.581], [2.559, 0.967, 23.575], [8.956, 2.714, 23.156], [1.118, 4.463, 22.05], [8.309, 2.915, 19.458], [6.803, 4.497, 19.976], [4.56, -0.56, 18.198], [6.369, 7.969, 22.058], [6.83, 6.34, 18.052], [8.024, 6.246, 19.721], [4.942, 8.188, 16.196], [4.952, 9.717, 21.575], [2.767, 6.135, 19.426], [0.417, 4.287, 17.857], [8.955, 9.717, 23.158], [7.812, 4.466, 23.586], [0.792, 0.966, 17.794], [10.253, 0.965, 23.528], [5.002, 4.466, 23.534], [2.23, 6.214, 21.768], [6.365, 0.968, 22.059], [1.502, 4.479, 19.903], [9.352, 7.843, 16.894], [3.704, 6.214, 23.16], [3.702, 2.714, 23.158], [8.192, 9.576, 19.693], [10.198, 6.213, 21.568], [5.002, 7.964, 23.531], [6.757, 8.02, 20.013], [2.559, 4.464, 23.58], [7.409, 0.998, 19.814], [1.902, 9.489, 17.882], [8.958, 6.215, 23.159], [7.812, 7.971, 23.585], [9.851, 2.426, 18.278], [3.107, 2.752, 19.589], [4.085, 4.571, 19.722], [4.951, 6.215, 21.575], [10.254, 4.463, 23.525], [4.951, 2.715, 21.576], [2.231, 2.716, 21.763], [10.254, 7.96, 23.527], [5.516, 9.569, 13.049], [10.221, 0.188, 16.118], [3.994, 7.792, 19.375], [7.174, 9.399, 17.948], [5.517, 8.072, 18.07], [9.26, 4.801, 19.142], [7.48, 6.218, 21.775], [3.557, -0.406, 16.323], [5.551, 4.404, 18.178], [1.395, 0.757, 19.824], [0.189, 8.341, 14.313], [3.956, 5.71, 17.552], [9.726, -0.457, 18.454], [8.812, 8.44, 12.411], [7.682, 0.777, 16.287], [3.486, 0.327, 12.09], [4.576, 2.686, 18.08], [6.075, 1.09, 17.694], [0.554, 6.009, 14.623], [1.55, 4.46, 16.047], [6.722, 0.605, 14.331], [8.144, 9.192, 14.817], [3.87, 0.994, 20.048], [2.106, 0.915, 16.168], [8.695, 9.816, 16.551], [5.861, 1.05, 11.367], [7.13, 3.039, 17.944], [3.187, 5.1, 15.902], [1.837, 2.745, 18.034], [9.691, 4.926, 16.381], [8.037, 6.033, 16.16], [1.047, -0.141, 14.432], [4.268, 7.913, 14.087], [2.878, 9.342, 14.625]]}, "run_times": ["melt and quench of 2 cells with the learned potential PET-MAD, 64 runs (165 atoms): 2,186 to 5,502 s each on 4 vCPUs (AMD EPYC, Intel Xeon).", "r²SCAN relaxation, 128 runs (165 atoms): 105 to 862 s each on 16 vCPUs (AMD EPYC, Intel Xeon).", "HSE06 single point, 4 runs (165 atoms): 472 to 562 s each on 16 vCPUs (AMD EPYC)."]}